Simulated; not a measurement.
{"formula": "CaYRhPd", "space_group": "P4mm", "property": "Bader charges", "method": {"name": "r²SCAN, with Bader's analysis of the density", "program": "our DFT code", "known_error": "In our tests on over 100 crystals, our DFT code's and VASP's mean charges of an element differed by 0.01 e in the median, and by about 0.3 e at most, in perchlorates, where our DFT code's match a calculation with all the electrons."}, "notes": ["A Bader charge is not an oxidation state: in a salt it's usually smaller, and in an alloy it also counts how the atoms share the space.", "Our own script averages the atoms' charges, and gives any maximum of the density on a bond between two like atoms of a non-metal or metalloid to those atoms.", "Electrons between the atoms, as in an electride, count as an atom's unless the density has a maximum there."], "structure": {"cell": {"a": 3.433, "c": 7.041}, "sites": [["Ca", "1a", 0, 0, 0], ["Y", "1a", 0, 0, 0.4849], ["Rh", "1b", 0.5, 0.5, 0.2635], ["Pd", "1b", 0.5, 0.5, 0.7289]], "relaxed_in": "r²SCAN", "starting_structure": "a calculated one from the Alexandria database"}, "values": {"mean_charges_e": {"Ca": 1.32, "Y": 1.62, "Rh": -1.57, "Pd": -1.36}, "mean_basin_volumes_Å3": {"Ca": 13.5, "Y": 14.6, "Rh": 27.3, "Pd": 27.5}}, "ground_state": {"method": "r²SCAN", "program": "our DFT code", "energy_above_hull_meV_per_atom": 41, "magnetic_order": "none"}, "run_times": {"this_property": ["Our DFT code, r²SCAN single point with Bader charges (4 atoms, 2,560 k-points): 24 s on 4 vCPUs (AMD EPYC)."]}}